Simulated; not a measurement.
{"formula": "LiCa2ReN4", "space_group": "P2_1/m", "property": "relaxed structure and formation energy", "method": {"name": "r²SCAN", "program": "dft", "known_error": "On compounds other than oxides and halides in our tests, it missed measured formation enthalpies by 0.06 eV per atom and volumes by 1.6% on average. Its competing phases and elements may have used any of our builds. Put on one zero, their energies agreed within 0.13 meV per atom in nine of ten, but about one magnetic run in fifty ended in another state."}, "notes": ["A learned potential took the relaxation's first steps, and DFT finished it. No distortion of lower symmetry was looked for, except any that an order of spins or orbitals brings, so the crystal may be unstable against one.", "The values with spin–orbit coupling rest on a further run, with no atom moved. All the others leave it out.", "The hull is built from a list of measured and predicted phases of these elements, in the same method. Most of those were relaxed by a learned potential and then loosely by DFT, which in a few left the potential's cell as it was.", "In our tests the cohesive energies of 22 transition metals missed by 0.4 eV per atom on average, and a compound carries its elements' errors in proportion.", "A label such as Ca1 counts that element's sites, in the structure's order.", "The formation energy is relative to bcc Li, fcc Ca, hcp Re and N₂ molecules.", "Our list of phases has no other structure of this formula, so none was compared.", "The gap in r²SCAN is typically 20 to 30% too narrow, by our tests."], "values": {"formation_energy_eV_per_atom": -1.045, "energy_above_hull_meV_per_atom": 0, "cohesive_energy_eV_per_atom": 5.1, "band_gap_eV": 2.05, "gap_is_direct": false, "least_direct_gap_eV": 2.11, "density_g_per_cm3": 5.16, "volume_Å3_per_atom": 13.26, "magnetic_order": "none", "formation_energy_with_spin_orbit_eV_per_atom": -1.037, "band_gap_with_spin_orbit_eV": 2.06, "least_direct_gap_with_spin_orbit_eV": 2.12, "dimensions_of_bonding": 3, "is_polar": false, "nearest_neighbours_Å": {"Re–N": 1.81, "Li–N": 2.0, "Ca–N": 2.46}, "neighbours": {"Li": "4 N (2 at 2.00, 1 at 2.13 and 1 at 2.15 Å) [LiN₄ tetrahedron, angles 94 to 114°]", "Ca1": "8 N at 2.47 to 3.01 Å and 1 Li at 2.93 Å", "Ca2": "8 N (6 at 2.46 to 2.65 and 2 at 3.05 Å), 1 Li at 2.96 Å and 2 Re at 3.05 and 3.09 Å [1 more N at 3.57 Å]", "Re": "4 N (3 at 1.81 and 1 at 1.83 Å) [ReN₄ tetrahedron, angles 103 to 111°]", "N1 and N2": "1 Re at 1.81 to 1.83 Å, 1 Li at 2.13 to 2.15 Å and 4 Ca (2 at 2.47 to 2.55 and 2 at 3.01 to 3.05 Å)", "N3": "1 Re at 1.81 Å, 1 Li at 2.00 Å and 4 Ca at 2.46 to 2.73 Å"}, "shortest_distances_of_other_pairs_Å": {"Li–Re": 3.21, "Ca–Ca": 3.26}, "lowest_mixture_of_other_formulas": [{"formula": "Ca4ReN5", "space_group": "I4", "share_of_atoms": 0.625, "formation_energy_eV_per_atom": -1.036, "structure_is_from": "Alexandria"}, {"formula": "LiReN2", "space_group": "P6_3/mmc", "share_of_atoms": 0.188, "formation_energy_eV_per_atom": -0.665, "structure_is_from": "our own calculations"}, {"formula": "Li5ReN4", "space_group": "Pmmn", "share_of_atoms": 0.156, "formation_energy_eV_per_atom": -0.795, "structure_is_from": "the Materials Project"}, {"formula": "N2", "space_group": "Pa-3", "share_of_atoms": 0.031, "formation_energy_eV_per_atom": -0.016, "structure_is_from": "the Materials Project"}], "energy_above_that_mixture_meV_per_atom": -149}, "structure": {"cell": {"a": 5.861, "b": 5.747, "c": 6.56, "beta": 106.26}, "sites": [["Li", "2e", 0.21, 0.25, 0.3094], ["Ca", "2e", 0.7308, 0.25, 0.4325], ["Ca", "2e", 0.7743, 0.25, 0.9477], ["Re", "2e", 0.2331, 0.25, 0.8039], ["N", "2e", 0.4083, 0.25, 0.0785], ["N", "2e", 0.4267, 0.25, 0.6289], ["N", "4f", 0.0327, 0.0033, 0.7521]], "relaxed_in": "r²SCAN", "before_relaxation": {"source": "a guess, made by putting other elements into another crystal's structure, and relaxing or resizing it with learned potentials", "space_group": "P2_1/m", "cell": {"a": 5.844, "b": 5.756, "c": 6.556, "beta": 106.45}, "sites": [["Li", "2e", 0.2114, 0.25, 0.3109], ["Ca", "2e", 0.7326, 0.25, 0.4335], ["Ca", "2e", 0.7733, 0.25, 0.947], ["Re", "2e", 0.2316, 0.25, 0.8036], ["N", "2e", 0.407, 0.25, 0.0794], ["N", "2e", 0.4264, 0.25, 0.6288], ["N", "4f", 0.0306, 0.0036, 0.7505]]}}, "notes_on_the_results": {"notes": ["Through its 4 N, Li shares edges with 7 Ca, and corners with 2 Ca and 4 Re. Through its 8 N, Ca1 shares faces with 2 Ca, edges with 4 Li, 6 Ca and 3 Re, and corners with 6 Ca and 2 Re. Through its 8 N, Ca2 shares faces with 2 Ca, edges with 3 Li, 6 Ca and 4 Re, and corners with 2 Li and 6 Ca. Through its 4 N, Re shares edges with 7 Ca, and corners with 4 Li and 2 Ca.", "The relaxed crystal is itself among the listed phases, one built by analogy with a form of LiBa₂ReN₄.", "No moments survive from a start with parallel spins.", "The band gap is indirect, from a point near k = (0.53, 0, −0.24) to Γ. The least direct gap lies at Γ. Here k is in the reciprocal axes of the conventional cell."]}, "run_times": {"relaxation_and_ground_state": ["The learned potential PET-MAD, first guess at the structure, which DFT may not use (16 atoms): 9 s on 4 vCPUs (AMD EPYC).", "r²SCAN single point, 2 runs (16 atoms): 6 s (30 k-points) and 27 s (40 k-points, spin-polarised) on 4 vCPUs (Intel Xeon).", "r²SCAN single point (16 atoms, 200 k-points): 8 s on 16 vCPUs (Intel Xeon).", "r²SCAN relaxation (16 atoms, 40 k-points, 7 steps): 9 s on 16 vCPUs (Intel Xeon).", "r²SCAN single point with band energies (16 atoms, 40 k-points, bands at 114 k-points): 9 s on 16 vCPUs (AMD EPYC).", "r²SCAN single point with band energies (16 atoms, 40 k-points, bands at 16 k-points): 15 s on 4 vCPUs (Intel Xeon).", "r²SCAN+SOC single point with band energies (16 atoms, 30 k-points, bands at 12 k-points): 8 s on 16 vCPUs (Intel Xeon).", "Together these used 13 vCPU-minutes."]}}